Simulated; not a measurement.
{"material": "A free film of polar orthorhombic (Pca2₁) Hf0.5Zr0.5O2 with (101) faces, 8 layers of cations thick, at its crystal's own lattice, with 3 × (NH3 taken up) on each face of the cell", "series": ["A free film of polar orthorhombic (Pca2₁) Hf0.5Zr0.5O2 with (101) faces, 8 layers of cations thick, at its crystal's own lattice, with both faces ended alike. What changes is the ending.", "A free film of a compound in the phase polar orthorhombic (Pca2₁) with (101) faces, 8 layers of cations thick, at its crystal's own lattice, with 3 × (NH3 taken up) on each face of the cell. What changes is the compound.", "A free film of Hf0.5Zr0.5O2 with faces that come from the fluorite cube's {110}, 8 layers of cations thick, at its crystal's own lattice, with 3 × (NH3 taken up) on each face of the cell. What changes is the phase and its face.", "A free film of polar orthorhombic (Pca2₁) Hf0.5Zr0.5O2 with (101) faces, 8 layers of cations thick, at its crystal's own lattice, with n × (NH3 taken up) on each face of the cell. What changes is the number n."], "method": "Plane-wave PAW DFT in VASP 6.6.1, with static nuclei and a 600 eV cutoff, on a neutral periodic film of Zr8Hf8O32H18N6 with 14 Å of vacuum and a dipole correction. It was cut from the crystal's r²SCAN+rVV10 structure (indexed on a cell of 5.248, 5.039 and 5.061 Å at 90.0°, 90.2° and 90.0°), with a face of 5.039 × 7.304 Å at 90.0°. Hf and Zr fill alternate planes, which cross the film. Energies are on a 2×1 k-mesh that is shifted off Γ. Levels are on a 2×2 one with Γ, which can miss a band's edge, and so are HSE06's energies, as differences from r²SCAN+rVV10's. One-shot HSE06 is HSE06's energy and levels on r²SCAN+rVV10's orbitals, without self-consistency. There is no vibrational energy, substrate or electrode. The learned potential PET-MAD, with an electrostatic term of ours, relaxed 1522 arrangements of a face on 1 cut of the crystal, with the inside held, and then 48 whole films. It also relaxed 9 starts made from the forms that like films take at another thickness or strain, in a smaller cell or in a like compound, or from its own with Hf and Zr exchanged. With steps from PET-MAD, r²SCAN+rVV10 relaxed 4 structures, and this is the lowest that keeps the phase. The others ended +0.01, +0.08 and -0.71 eV from it. No larger cell was searched, and no other phase unless this film or a like one fell into it. Every atom was free, with no symmetry. The other functionals' values are single points on that structure and on its crystal's. By our own marks, a film keeps its phase if at most a twentieth of its middle layers' bonds break, as few are new, and as vectors they lie within 0.35 Å of the crystal's on average. A bond that moves by over 1.2 Å counts as broken.", "known_errors": ["r²SCAN+rVV10's adsorption energies of water, with no vibrations, against 10 heats measured on oxides' powders: 39% off on average (our mark is 25%), and 10 are too large in size; the changes between them are 59% off (mark 50%), and 26 of 33 go the right way. This missed our marks.", "r²SCAN+rVV10's adsorption energies of water and ammonia, with no vibrations, against 6 from thermal desorption off single faces of TiO2 and MgO: 24% off on average (our mark is 25%), and 5 are too large in size; the changes between them are 40% off (mark 50%), and 6 of 6 go the right way. This met our marks.", "r²SCAN+rVV10's surface energies with water, against 7 measured on powders: 62% off on average (our mark is 25%), and 0 are too large in size; the changes between them are 92% off (mark 50%), and 13 of 17 go the right way. This missed our marks.", "The crystals' ionisation energies in HSE06, one-shot or self-consistent, against 9 from photoemission on oxides and GaN: 7% off on average (our mark is 10%), and 3 are too large in size; the changes between them are 71% off (mark 50%), and 24 of 27 go the right way. This missed our marks.", "A search with twice the effort, from another seed, found a lower form, by over 0.02 J/m², in 3 of 34 films with an ending or moved ions that keep their phase. The largest gain was 0.09 J/m², or 8% of their mean surface energy.", "The records give the forms so found, but a film with no such start may have missed as much.", "With hydrogen on the faces, the levels depend on which of several nearly tied arrangements is lowest. In 33 of our first 94 watered films with several forms, those within 0.1 eV of each other differed by over 0.5 eV in the vacuum's step, and by up to 1.9 eV, or 30% of an ionisation energy.", "In PBEsol, Quantum ESPRESSO's energies for each area differ from VASP's by 1.1% on average, in 82 of our bare films.", "On average over the 306 of our bare Hf0.5Zr0.5O2 films that had both, one-shot HSE06 differs from self-consistent HSE06 by 0.2% in the energy for each area, +0.05 eV (+0.6%) in the ionisation energy and +0.13 eV (+2.4%) in the gap."], "doubts": ["Some of these results are doubtful; see the notes after them."], "thickness_at_the_crystal's_density_nm": 1.45, "r²SCAN+rVV10_phase": "Of the 81 bonds that its middle has as cut, it has broken 1, and it has made 1 new. As vectors they lie 0.19 Å from the crystal's. The coordination there is 6.5. So it keeps its phase. It is only metastable, as another film that was found lies 0.71 eV a cell (44 meV per cation) lower in r²SCAN+rVV10, at the same lattice. Of the 81 bonds that that one's middle has as cut, it has broken 17, and it has made 8 new. As vectors they lie 0.70 Å from the crystal's. The coordination there is 6.8. So it has left its phase, as it was cut. Of the compound's crystals that we calculated, each turned and strained to fit, the nearest to its middle is polar orthorhombic (Pca2₁), with the atoms a root-mean-square 0.06 Å off, and the next is tetragonal (P4₂/nmc), at 0.39 Å. So it may be the same phase turned or shifted.", "energies": {"about": "The film's energy over that of its crystal and the gases, for the area of its two faces, so it's their mean. The cell takes up 6 NH3, as free molecules at 0 K.", "excess_energy_J_per_m2": {"r²SCAN+rVV10": 0.653, "r²SCAN": 0.611, "PBEsol": 0.508, "LDA": 0.278, "one-shot HSE06": 0.651, "spread_as_percent_of_the_main_value": 57}, "the_compound's_usual_phase": "monoclinic (P2₁/c)", "the_film's_energy_over_that_phase's_crystal_and_the_gases_meV_per_cation": {"r²SCAN+rVV10": 226.2, "r²SCAN": 230.0, "PBEsol": 201.0, "LDA": 123.3, "one-shot HSE06": 253.1}, "its_own_crystal's_part_of_that_meV_per_cation": {"r²SCAN+rVV10": 38.7, "r²SCAN": 54.6, "PBEsol": 55.2, "LDA": 43.3, "one-shot HSE06": 66.1}, "coverage": "8.15 × (NH3 taken up) per nm²", "energy_of_the_change_from_the_bare_film_eV": {"for": "each (NH3 taken up)", "r²SCAN+rVV10": -1.19, "r²SCAN": -1.026, "PBEsol": -1.014, "LDA": -1.361, "one-shot HSE06": -0.882, "methods_agree_on_the_sign": "yes"}}, "r²SCAN+rVV10_stress": {"about": "The film's stress beyond its crystal's, as the mean of its two faces. It's positive where a face would shrink, and x is along the cell's first axis.", "excess_stress_N_per_m": {"xx": -2.8, "yy": -0.25, "xy": -0.41}}, "r²SCAN+rVV10_polarisation": {"the_crystal's_bound_charge_by_formal_charges": "0.87 e on each face of the cell (38 μC/cm²), positive on the bottom", "cations'_mean_shift_against_the_anions_along_x_y_and_the_normal_A": {"in_the_crystal": [0.0, -0.211, -0.197], "in_the_film's_middle": [-0.01, -0.167, -0.063]}, "about_that_shift": "The film's is the crystal's, plus the mean change in each middle cation's offset from the centre of the 8 anions that are its nearest in the unstrained crystal.", "that_shift_in_the_middle_along_the_crystal's_as_percent_of_it": 57}, "levels_eV": {"the_top's_vacuum_over_the_bottom's": {"r²SCAN+rVV10": 1.09, "r²SCAN": 1.09, "PBEsol": 0.95, "LDA": 0.94}, "about_the_edges": "Against the vacuum beside each face. The film's own edges are its last filled and first empty levels, wherever in the film they lie. The crystal's edges are those of the bulk, placed by the mean potential at the middle layers' cations, so they leave out surface states and confinement.", "the_film's_own_edges": {"r²SCAN+rVV10": {"top": {"ionisation_energy": 4.44, "electron_affinity": 2.02}, "bottom": {"ionisation_energy": 3.35, "electron_affinity": 0.93}, "gap": 2.42}, "one-shot HSE06": {"top": {"ionisation_energy": 5.15, "electron_affinity": 1.96}, "bottom": {"ionisation_energy": 4.06, "electron_affinity": 0.87}, "gap": 3.19}}, "the_crystal's_edges": {"r²SCAN+rVV10": {"top": {"ionisation_energy": 5.47, "electron_affinity": 0.97}, "bottom": {"ionisation_energy": 4.38, "electron_affinity": -0.12}, "gap": 4.5}, "one-shot HSE06": {"top": {"ionisation_energy": 6.22, "electron_affinity": 0.5}, "bottom": {"ionisation_energy": 5.13, "electron_affinity": -0.59}, "gap": 5.72}}, "change_in_the_crystal's_ionisation_energy_from_the_bare_film_as_the_faces'_mean": {"r²SCAN+rVV10": -1.73, "one-shot HSE06": -1.73, "methods_agree_on_the_sign": "yes"}}, "r²SCAN+rVV10_structure": {"about": "Coordinations are Hoppe's effective ones, with their weighted bond lengths. An anion's charge is Bader's, with its hydrogens'. A face's anions are those down to 1.2 Å under its outer layer of cations.", "space_group_within_0.05_A": "P1", "its_cut_leaves_two_like_faces": false, "the_crystal": {"coordination": 6.8, "bond_A": 2.139, "bader_charge_e": 2.67, "anions": ["4 O on 3 cations at 2.11 Å, -1.33 e", "4 O on 4 cations at 2.18 Å, -1.34 e"]}, "layers_of_cations_from_the_top": {"coordination": [6.4, 6.3, 6.5, 6.5, 6.6, 6.6, 6.6, 6.2], "bond_A": [2.154, 2.121, 2.132, 2.126, 2.127, 2.132, 2.126, 2.118], "bader_charge_e": [2.63, 2.66, 2.68, 2.67, 2.67, 2.67, 2.66, 2.62]}, "spacings_between_them_A": [1.756, 1.9, 1.852, 1.837, 1.799, 1.932, 1.522], "their_changes_from_the_crystal's_percent": [-3.4, 4.5, 1.9, 1.0, -1.1, 6.3, -16.3], "each_face's_anions_and_any_foreign_ones_inside": {"top": ["1 NH2 on 2 cations at 2.28 Å, -0.62 e", "2 NH3 on 1 cation at 2.36 Å, +0.04 e", "1 O on 2 cations at 1.99 Å, -1.27 e", "3 O on 3 cations at 2.11 Å, -1.32 e", "1 OH on 1 cation at 2.15 Å, -0.73 e"], "bottom": ["1 NH2 on 1 cation at 2.13 Å, -0.65 e", "1 NH3 on 0 cations, +0.01 e", "1 NH3 on 1 cation at 2.39 Å, +0.04 e", "3 O on 3 cations at 2.12 Å, -1.31 e", "1 OH on 2 cations at 2.19 Å, -0.73 e"]}, "cell_A": [[5.039, 0.0, 0.0], [0.0, 7.304, 0.0], [0.0, 0.0, 33.0]], "fractional_positions": {"H": "0.5530 0.2333 0.7873; 0.9224 0.3683 0.7853; 0.5300 0.6685 0.7825; 0.4673 0.8859 0.7689; 0.9067 0.9572 0.7633; 0.1693 0.2662 0.7609; 0.2998 0.7113 0.7483; 0.0470 0.4619 0.7433; 0.1365 0.9732 0.7290; 0.9423 0.2978 0.2879; 0.5719 0.2922 0.2547; 0.9428 0.9890 0.2528; 0.2819 0.7372 0.2452; 0.0205 0.6028 0.2444; 0.1438 0.1555 0.2396; 0.3183 0.5145 0.2341; 0.7527 0.3428 0.2151; 0.5403 0.1769 0.2127", "O": "0.4952 0.1662 0.7640; 0.5599 0.4721 0.7033; 0.0650 0.6047 0.7014; 0.4823 0.9905 0.6947; 0.0457 0.2247 0.6722; 0.4540 0.7217 0.6453; 0.9281 0.8495 0.6447; 0.5157 0.2568 0.6424; 0.9539 0.4927 0.6134; 0.5348 0.9868 0.5919; 0.0615 0.1055 0.5875; 0.4901 0.5153 0.5840; 0.0564 0.7529 0.5557; 0.4753 0.2446 0.5365; 0.9457 0.3628 0.5318; 0.5333 0.7778 0.5307; 0.9595 0.0119 0.4978; 0.5329 0.5053 0.4810; 0.4753 0.0351 0.4762; 0.0599 0.6210 0.4752; 0.0538 0.2766 0.4434; 0.4706 0.7671 0.4261; 0.5389 0.2888 0.4208; 0.9465 0.8742 0.4194; 0.9946 0.5286 0.3792; 0.5303 0.0247 0.3713; 0.4966 0.5424 0.3700; 0.0467 0.1324 0.3649; 0.0125 0.8017 0.3277; 0.4354 0.2829 0.3164; 0.5006 0.7864 0.3144; 0.9092 0.4029 0.3056", "N": "0.4804 0.7525 0.7593; 0.9959 0.3408 0.7574; 0.9372 0.9612 0.7329; 0.0969 0.0677 0.2622; 0.2165 0.6083 0.2514; 0.5672 0.3052 0.2237", "Hf": "0.7127 0.2102 0.7089; 0.2516 0.4734 0.6570; 0.7392 0.7345 0.5952; 0.2684 0.9964 0.5396; 0.7396 0.2546 0.4842; 0.2749 0.5106 0.4288; 0.7316 0.7738 0.3715; 0.2713 0.0189 0.3200", "Zr": "0.7196 0.7382 0.6975; 0.2670 0.0050 0.6430; 0.7329 0.2697 0.5896; 0.2691 0.5265 0.5330; 0.7380 0.7859 0.4770; 0.2613 0.0449 0.4234; 0.7213 0.2932 0.3635; 0.2379 0.5622 0.3229"}}, "notes_on_the_results": {"doubts": ["By formal charges, the crystal's polarisation and any moved ions leave over 11 μC/cm² on each face. So its energy and stress include those of the field and the changed polarisation throughout it, and aren't its faces' own.", "Any faces with which it leaves its phase are passed over, so its faces needn't be those that it has at other thicknesses.", "The bare film that its change counts from is only metastable, 0.21 J/m² over one that has left the phase, in r²SCAN+rVV10.", "No barrier towards the lower film was calculated, so this one may only rest on a shoulder on the way there.", "Some of its molecules are on no cation, and can turn at little cost, so its levels and the vacuum's step are those of just one of many nearly tied arrangements."]}, "run_times": ["a crystal's r²SCAN+rVV10 relaxation in VASP, with steps from PET-MAD, 5 runs (12 to 24 atoms): 246 to 776 s each on 16 vCPUs (AMD EPYC, Intel Xeon).", "a search of the faces with the learned potential PET-MAD, 5 runs (48 to 72 atoms): 270 to 1,154 s each on 16 vCPUs (AMD EPYC).", "a film's r²SCAN+rVV10 relaxation in VASP, with steps from PET-MAD, 9 runs (48 to 72 atoms): 386 to 1,502 s each on 16 vCPUs (AMD EPYC, Intel Xeon).", "relaxations with the learned potential PET-MAD, 7 runs (48 to 72 atoms): 37 to 95 s each on 8 vCPUs (AMD EPYC, Intel Xeon).", "a film's single points in VASP, in r²SCAN+rVV10, r²SCAN, PBEsol and the LDA, with Bader's charges by critic2, 2 runs (48 to 72 atoms): 964 to 1,227 s each on 16 vCPUs (AMD EPYC).", "a film's one-shot HSE06 single point in VASP, after one in r²SCAN+rVV10, 2 runs (48 to 72 atoms): 612 to 1,154 s each on 16 vCPUs (AMD EPYC, Intel Xeon).", "a crystal's single points in VASP, in r²SCAN+rVV10, r²SCAN, PBEsol and the LDA, with Bader's charges by critic2 (12 atoms): 143 s on 8 vCPUs (Intel Xeon).", "a crystal's one-shot HSE06 single point in VASP, after one in r²SCAN+rVV10, 3 runs (12 atoms): 174 to 288 s each on 8 vCPUs (AMD EPYC).", "a crystal's single points in VASP, in r²SCAN+rVV10, r²SCAN, PBEsol and the LDA, with Bader's charges by critic2, 2 runs (12 atoms): 169 to 322 s each on 16 vCPUs (AMD EPYC).", "a film's HSE06 single point in VASP, after one in r²SCAN+rVV10 (48 atoms): 5,408 s on 32 vCPUs (Intel Xeon).", "a crystal's HSE06 single point in VASP, after one in r²SCAN+rVV10 (12 atoms): 976 s on 32 vCPUs (AMD EPYC).", "a molecule's r²SCAN+rVV10 relaxation in VASP, and its single points in the other functionals (4 atoms): 344 s on 16 vCPUs (Intel Xeon)."]}